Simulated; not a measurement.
{"formula": "MgWO4", "space_group": "I4_1/amd", "property": "band gap", "method": {"name": "HSE06, without phonons or spin–orbit coupling, but for the values that name the coupling", "program": "dft"}, "notes": ["The change that spin–orbit coupling makes to the gap is from HSE06 made self-consistent with it."], "caution": "The crystal's structure or ground state is in some doubt; see the notes after the results.", "structure": {"origin_choice": 2, "cell": {"a": 6.719, "c": 6.742}, "sites": [["Mg", "4a", 0, 0.75, 0.125], ["W", "4b", 0, 0.25, 0.375], ["O", "16h", 0, 0.0378, 0.2178]], "relaxed_in": "r²SCAN", "starting_structure": "a guess, made by putting other elements into a known structure and scaling its cell"}, "values": {"band_gap_eV": 6.07, "gap_type": "direct", "valence_top_at": "Γ", "conduction_bottom_at": "Γ", "least_direct_gap_eV": 6.07, "band_gap_with_spin_orbit_eV": 6.06, "least_direct_gap_with_spin_orbit_eV": 6.06}, "measured": ["Measured on MgWO4 (wolframite, P2/c): band gap 4.06 eV (direct, optical absorption).", "Measured on MgWO4 (wolframite, monoclinic, P2/c): band gap 4.06 eV.", "Measured on MgWO4 (P2/c): optical gap 4.17 eV (at an unstated temperature, by ultraviolet–visible spectroscopy, on a sample made by solid-state reaction)."], "ground_state": {"method": "r²SCAN", "program": "dft", "energy_above_hull_meV_per_atom": 135, "band_gap_eV": 4.96, "band_gap_with_spin_orbit_eV": 4.95, "magnetic_order": "none"}, "notes_on_the_results": {"notes": ["The remaining notes are on the crystal's structure and ground state.", "The crystal lies 135 meV per atom above another structure of this formula, a measured one (COD 9013903) in space group P2/c."], "on_the_method": {"known_error": "In our tests on 35 oxides of early transition metals to which it gave over 4 eV, HSE06's gap was always wider than the measured one, mostly an edge of absorption, by 1.0 eV on average."}}, "run_times": {"this_property": ["HSE06 single point with band energies (12 atoms, 32 k-points, bands at 1 k-point): 16 s on 16 vCPUs (Intel Xeon).", "HSE06 single point (12 atoms, 3×3×3 k-mesh): 5 s on 16 vCPUs (Intel Xeon).", "HSE06+SOC single point (12 atoms, 3×3×3 k-mesh): 39 s on 16 vCPUs (Intel Xeon).", "Together these used 16 vCPU-minutes."]}}